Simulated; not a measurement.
{"formula": "Ni3Al2", "space_group": "Fdd2", "property": "relaxed structure and formation energy", "method": {"name": "r²SCAN", "program": "dft", "known_error": "On alloys and other crystals with few anions or none in our tests, it missed measured formation enthalpies by 0.05 eV per atom and volumes by 1.5% on average. Its competing phases and elements may have used any of our builds. Put on one zero, their energies agreed within 0.13 meV per atom in nine of ten, but about one magnetic run in fifty ended in another state."}, "notes": ["A learned potential took the relaxation's first steps, and DFT finished it. No distortion of lower symmetry was looked for, except any that an order of spins or orbitals brings, so the crystal may be unstable against one.", "The hull is built from a list of measured and predicted phases of these elements, in the same method. Most of those were relaxed by a learned potential and then loosely by DFT, which in a few left the potential's cell as it was.", "In our tests the cohesive energies of 22 transition metals missed by 0.4 eV per atom on average, and a compound carries its elements' errors in proportion.", "The states at the Fermi level are averaged over about 0.1 eV.", "A label such as Ni1 counts that element's sites, in the structure's order.", "The formation energy is relative to ferromagnetic fcc Ni and fcc Al."], "values": {"formation_energy_eV_per_atom": -0.51, "energy_above_hull_meV_per_atom": 72, "cohesive_energy_eV_per_atom": 4.74, "band_gap_eV": 0.0, "states_at_fermi_level_per_eV_per_atom": 0.51, "unenhanced_sommerfeld_coefficient_mJ_per_K2_per_mol_of_atoms": 1.2, "density_g_per_cm3": 6.62, "volume_Å3_per_atom": 11.54, "magnetic_order": "none", "dimensions_of_bonding": 3, "is_polar": true, "nearest_neighbours_Å": {"Ni–Al": 2.39}, "neighbours": {"Ni1": "6 Al (2 at 2.39, 2 at 2.40 and 2 at 2.63 Å) and 6 Ni (2 at 2.47, 2 at 2.65 and 2 at 2.78 Å) [distorted anticuboctahedron]", "Ni2": "6 Al at 2.46 to 2.68 Å and 6 Ni at 2.46 to 2.78 Å", "Al": "9 Ni at 2.39 to 2.68 Å and 2 Al at 2.69 Å"}, "lowest_mixture_of_other_formulas": [{"formula": "Ni5Al3", "space_group": "Cmmm", "share_of_atoms": 0.8, "formation_energy_eV_per_atom": -0.559, "structure_is_from": "the Materials Project"}, {"formula": "NiAl", "space_group": "Pm-3m", "share_of_atoms": 0.2, "formation_energy_eV_per_atom": -0.676, "structure_is_from": "the Materials Project"}], "energy_above_that_mixture_meV_per_atom": 72}, "structure": {"cell": {"a": 8.431, "b": 11.904, "c": 4.601}, "sites": [["Ni", "8a", 0, 0, 0], ["Ni", "16b", 0.0457, 0.1017, 0.4613], ["Al", "16b", 0.0361, 0.1973, 0.9352]], "relaxed_in": "r²SCAN", "before_relaxation": {"source": "a calculated one from the Alexandria database", "space_group": "Fdd2", "cell": {"a": 8.508, "b": 12.02, "c": 4.658}, "sites": [["Ni", "8a", 0, 0, 0], ["Ni", "16b", 0.0461, 0.1017, 0.4626], ["Al", "16b", 0.0362, 0.1974, 0.9354]]}}, "notes_on_the_results": {"notes": ["Another structure of this formula, one from the Materials Project in space group P4/mmm, lies 12 meV per atom below the crystal. That structure has a formation energy of −0.522 eV per atom and 11.5 Å³ per atom, and is listed with 10 atoms in its primitive cell. On its own mesh of k-points, that structure's gap is zero in r²SCAN.", "No lower state came from starting with parallel spins."]}, "run_times": {"relaxation_and_ground_state": ["The learned potential PET-OMat, first guess at the structure, which DFT may not use (10 atoms): 12 s on 4 vCPUs (AMD EPYC).", "r²SCAN single point, 5 runs (10 atoms): from 23 s (324 k-points, light settings) to 50 s (864 k-points) on 4 vCPUs (Intel Xeon), summing to 3.1 min.", "r²SCAN relaxation (10 atoms, 375 k-points, 5 steps): 9 s on 16 vCPUs (Intel Xeon).", "r²SCAN single point with band energies (10 atoms, 480 k-points, bands at 313 k-points): 21 s on 16 vCPUs (Intel Xeon).", "Together these used 21 vCPU-minutes."]}}